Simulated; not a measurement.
{"formula": "NdFe4Al8", "space_group": "I4/mmm", "property": "surface energy and work function", "of": {"face": "(1 0 0)", "terminations": ["NdAl4, with Al at 1.38 Å beneath it as cut", "Al, with Al at 0.61 Å and 4 Fe at 0.83 Å beneath it as cut"]}, "method": {"name": "r²SCAN on a slab", "program": "our DFT code", "known_error": "In our r²SCAN tests on four faces of Fe and Ni, work functions were 0.25 to 1.0 eV too low, and Fe's mean surface energy matched measurement; other magnets' are untested."}, "notes": ["The slab was started in the crystal's magnetic order, and no other was tried at the face.", "The surface stress is rough: in our test on one face of a metal, it went from 0.8 to 1.9 N/m with the mesh and the thickness.", "The moments are sizes, for each element's outermost atoms, however deep those lie. Each is within a sphere whose radius is about 0.4 of its atom's shortest bond, so a change in that bond at the face changes the value by that alone.", "The cut breaks 24.9 Al–Al (2.75 to 3.17 Å), 18.1 Fe–Al (2.54 to 2.66 Å), 9.1 Nd–Fe (3.36 Å) and 6.8 Nd–Al (3.03 to 3.20 Å) bonds per nm², for the two new faces together.", "The slab's two sides differ, so its energy and stress are their means, and any pair of numbers is in the order of the terminations.", "The slab is bare and stoichiometric. A learned potential (PET-OMat) chose its cut and starting positions, from which r²SCAN relaxed it, with its middle held. A reconstruction may have been missed, and no other thickness was tried.", "The remaining notes are on the crystal's structure and ground state.", "Nd is calculated as trivalent, with its 4f electrons held in the core, so their moment and levels are left out. Its PAW file is pslibrary's, regenerated with an added f projector that was set by agreement with VASP.", "r²SCAN can give a metal moments that are too large, or that the real one lacks, and can choose the wrong order."], "caution": "The crystal's structure or ground state is in some doubt; see the notes after the results.", "values": {"mean_surface_energy_J_per_m2": 1.56, "work_function_eV": [4.03, 4.35], "mean_tensile_surface_stress_averaged_over_directions_N_per_m": 1.3, "outer_atoms_move_out_from_slab_middle_A": [{"Al": {"least": -0.1, "greatest": 0.01}, "Nd": 0.15}, {"Al": 0.01}], "moment_within_spheres_of_topmost_atoms_μB": [{"Fe": 2.12}, {"Fe": 2.42}], "their_moment_within_spheres_in_the_crystal_μB": [{"Fe": 2.09}, {"Fe": 2.09}]}, "structure": {"cell": {"a": 8.807, "c": 5.01}, "sites": [["Nd", "2a", 0, 0, 0], ["Fe", "8f", 0.25, 0.25, 0.25], ["Al", "8i", 0.3437, 0, 0], ["Al", "8j", 0.2745, 0.5, 0]], "relaxed_in": "r²SCAN", "starting_structure": "a calculated one from the Materials Project", "slab": {"atoms": 39, "thickness_A": 13.2, "surface_cell": {"a": 5.01, "b": 8.81, "gamma": 90.0}}}, "ground_state": {"method": "r²SCAN", "program": "our DFT code", "energy_above_hull_meV_per_atom": 0, "magnetic_order_without_4f_moments": "ferromagnetic", "kind_of_order_is_decided_in_this_method": false}, "notes_on_the_results": {"notes": ["The remaining notes are on the crystal's structure and ground state.", "The magnetic order is undecided, since the lowest states are too close to rank with confidence."]}, "run_times": {"this_property": ["The learned potential PET-OMat, first guess at the structure, which DFT may not use (13 atoms): 9 s on 4 vCPUs (AMD EPYC).", "The learned potential PET-OMat, screening and relaxations of candidate slabs, 3 runs (at most 96 atoms): from 52 s (1 face) to 2.5 min (12 faces) on 16 vCPUs, summing to 4.5 min.", "Our DFT code, r²SCAN relaxation in a fixed cell, 6 runs (spin-polarised, cell with vacuum): from 69 s (26 atoms, 64 k-points, 5 steps) to 4.0 min (52 atoms, 24 k-points, 6 steps) on 16 vCPUs (AMD EPYC), summing to 14 min.", "Our DFT code, r²SCAN single point, 9 runs (spin-polarised): from 15 s (13 atoms, 11×11×11 k-mesh) to 7.4 min (52 atoms, 54 k-points, cell with vacuum) on 16 vCPUs (AMD EPYC), summing to 22 min.", "Our DFT code, r²SCAN single point, 2 runs (13 atoms, spin-polarised): 2.6 min (1,215 k-points) and 12 min (1,155 k-points) on 4 vCPUs (Intel Xeon).", "Together these used 12 vCPU-hours.", "These runs were for 6 cuts of its faces together."]}}